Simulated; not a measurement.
{"subject": "a clean grain boundary", "material": "Hf (hcp)", "boundary": "(21-32) twin boundary", "method": "Plane-wave PAW DFT in our DFT code, at 0 K, without vibrations or spin–orbit coupling. The cell is a periodic bicrystal of 52 atoms, with two equivalent boundaries about 13 Å apart. r²SCAN relaxed its atoms (to 0.01 eV/Å, from a shaken start in place of the program's test for saddles) and its third vector, with the other two held at r²SCAN's bulk lattice. The boundary's energy is the bicrystal's excess over the perfect crystal, on the same k-points in the plane. The work of separation is the energy to part one boundary into two faces in the same repeat, so it has no plastic work and no larger reconstruction. The faces are as the cut leaves them, and may keep part of the boundary. r²SCAN relaxed the faces on a coarser mesh, and their energy is on the bicrystal's. The values in PBEsol and RPBE are single points on r²SCAN's structures, scaled evenly to each method's own bulk volume. The bicrystal's mesh has 76 k-points, a Gaussian smearing of 0.15 eV is extrapolated to none, and the smooth cutoff's middle is 450 eV in r²SCAN, 450 eV in PBEsol and 450 eV in RPBE. The search for lower electronic states was on for these energies.", "search": "Potentials only proposed the structures. 1,126 trials, many with annealing, varied the grains' slide and the boundary's number of atoms, in repeats of up to 2 coincidence cells. Most ran on the learned potential NEP89, and the learned potential PET-MAD ranked the best. The first two searches, which were independent, ended on the same energy. r²SCAN relaxed 4 candidates, and this is the lowest that ended soundly, or the simplest within 0.003 J/m² plus 0.7% of it. The cut is the weakest that the potential found among 34 flat and wavy ones, with the two weakest compared in r²SCAN.", "lab_check": "This sort missed its lab check, of clean boundaries in metals. The median of three of our higher-energy boundaries stood for a polycrystal. The energies were measured hot, and ours are at 0 K. Works of separation are unchecked.", "our_tests": "These are of samples from all our crystals. Of 62 boundaries searched again, about three times as long and from other seeds, 4 fell by 3 to 5% in energy and no other by over 1%. In 30, grains 1.7 times as thick changed the energy by 1.3% on average (at most 6.5%), and the excess volume by 0.03 Å (10% of its mean). Relaxing 13 again, with no symmetry and the program's own tolerances and test for saddles, left 12 within 0.5%, while one grain of the other transformed. On six, VASP's r²SCAN was within 3% of our DFT code's in the work of separation, and in the energy within 4%, or 0.003 J/m² for a twin of 0.02.", "doubts": ["Some of these results are doubtful; see the notes after them."], "geometry": {"relation": "The upper grain is the lower one turned by 180° about the boundary's normal.", "disorientation_deg": 50, "lower_grain's_directions": {"x": "[2-1-1-3]"}, "r²SCAN_lattice_constants_A": [3.198, 3.198, 5.047], "in_series": ["twins by 180° about the boundary's normal"]}, "boundary_energy_J_m2": {"r²SCAN": 0.988, "PBEsol": 0.925, "RPBE": 0.907}, "work_of_separation_J_m2": {"r²SCAN": 3.21, "PBEsol": 3.29, "RPBE": 2.69}, "agreement": "The methods agree on the sign of the boundary's energy, and span 8% of r²SCAN's value. The methods agree on the sign of the work of separation, and span 19% of r²SCAN's value.", "r²SCAN_plain_faces": {"about": "r²SCAN relaxed the perfect crystal's slab, 14 Å thick or more and in its smallest repeat, at the flat cut on this plane that the potential found weakest. Where the grains' planes differ, it's the mean of their two slabs. The work to those faces is the work of that cleaving less the boundary's energy.", "work_of_cleaving_the_perfect_crystal_J_m2": 4.2, "work_of_separation_to_those_faces_J_m2": 3.22}, "r²SCAN_form": {"about": "A bond joins atoms within 3.84 Å. An atom is disturbed if its nearest shells, of twelve or more atoms, lie, as a root mean square, over a tenth of the shortest bond from their places in either grain. A hole's radius is the distance from its middle to the nearest nucleus. Counts are for one boundary.", "excess_volume_A3_per_A2": 0.08, "repeat_in_coincidence_cells": 1, "repeat's_area_A2": 46.2, "the_boundary's_plane_is": "a glide plane", "disturbed_atoms_per_nm2": 30.3, "net_bonds_missing_per_nm2": 4.3, "bonds_cut_in_separation_per_nm2": 43.3, "shortest_distances_A": {"bicrystal": {"Hf–Hf": 2.8}, "bulk": {"Hf–Hf": 3.13}}, "roomiest_hole's_radius_A": {"bicrystal": 2.24, "bulk": 2.24}}, "r²SCAN_sites": {"about": "The 11 most disturbed of the boundary's unlike sites, and then the bulk's.", "columns": ["element", "height_over_the_boundary_A", "in_each_repeat", "bonds", "shortest_bond_A", "mean_bond_A", "voronoi_volume_A3"], "rows": [["Hf", 0.04, 2, 11, 2.8, 3.07, 20.9], ["Hf", 0.6, 2, 11, 3.02, 3.25, 25.1], ["Hf", 1.16, 2, 13, 2.95, 3.24, 22.7], ["Hf", 2.42, 2, 11, 2.8, 3.08, 21.2], ["Hf", 1.93, 2, 12, 2.97, 3.15, 21.9], ["Hf", 2.88, 2, 12, 2.98, 3.23, 23.5], ["Hf", 2.73, 2, 12, 2.95, 3.18, 22.8], ["Hf", 5.1, 2, 12, 2.93, 3.15, 21.9], ["Hf", 3.69, 2, 12, 3.1, 3.19, 22.8], ["Hf", 4.1, 2, 12, 3.01, 3.16, 22.3], ["Hf", 4.77, 2, 12, 3.07, 3.15, 22.2], ["Hf", "bulk", null, 12, 3.13, 3.16, 22.4]]}, "r²SCAN_other_forms": [{"repeat_in_coincidence_cells": 1, "boundary_energy_J_m2": 0.978, "excess_volume_A3_per_A2": 0.11}, {"repeat_in_coincidence_cells": 2, "boundary_energy_J_m2": 1.022, "excess_volume_A3_per_A2": 0.17}], "r²SCAN_structure": {"about": "The relaxed bicrystal, in Cartesian Å. One boundary lies at z = 12.65, and the other at about 0.", "cell": [[5.975, 0.0, 0.0], [2.55, 7.739, 0.0], [0.0, 0.0, 25.303]], "atoms": ["Hf 4.44 3.08 0.04", "Hf 3.90 6.00 0.60", "Hf 3.20 0.64 1.16", "Hf 6.29 1.17 1.93", "Hf 2.71 3.54 2.42", "Hf 5.58 4.14 2.73", "Hf 7.58 6.38 2.88", "Hf 4.58 6.98 3.69", "Hf 4.24 1.54 4.10", "Hf 1.24 2.23 4.77", "Hf 3.46 4.45 5.10", "Hf 6.42 5.15 5.59", "Hf 2.56 7.43 5.98", "Hf 2.98 0.31 6.67", "Hf 5.09 2.58 7.06", "Hf 2.07 3.29 7.55", "Hf 4.30 5.51 7.88", "Hf 7.27 6.20 8.55", "Hf 0.96 0.76 8.97", "Hf 3.93 1.36 9.77", "Hf 5.93 3.60 9.92", "Hf 2.83 4.20 10.23", "Hf 5.23 6.57 10.72", "Hf 8.31 7.10 11.49", "Hf 1.63 1.74 12.05", "Hf 7.07 4.66 12.62", "Hf 4.09 4.66 12.69", "Hf 4.62 1.74 13.25", "Hf 5.32 7.10 13.81", "Hf 2.24 6.57 14.58", "Hf 5.81 4.20 15.07", "Hf 2.94 3.60 15.38", "Hf 0.95 1.36 15.53", "Hf 3.94 0.76 16.34", "Hf 4.29 6.20 16.76", "Hf 7.28 5.51 17.42", "Hf 5.06 3.29 17.75", "Hf 2.10 2.58 18.24", "Hf 5.97 0.31 18.64", "Hf 5.54 7.43 19.32", "Hf 3.44 5.15 19.71", "Hf 6.45 4.45 20.20", "Hf 4.23 2.23 20.54", "Hf 1.25 1.54 21.20", "Hf 7.57 6.98 21.62", "Hf 4.59 6.38 22.42", "Hf 2.59 4.14 22.57", "Hf 5.70 3.54 22.89", "Hf 3.30 1.17 23.38", "Hf 0.21 0.64 24.14", "Hf 6.89 6.00 24.70", "Hf 1.45 3.08 25.27"]}, "notes_on_the_results": {"doubts": ["The grains are distorted even in their middles (an atom's neighbours lie up to 0.13 Å from their places), so the two boundaries interact. ", "Its other forms may differ from it only in their grains' thickness.", "54% of the cell's atoms fit neither grain, so this is a wide layer, perhaps of another phase, whose energy needn't be a sharp boundary's and may depend on the cell.", "In r²SCAN and RPBE the cleaved cell is spin-polarised."]}, "run_times": ["search for the boundary's low forms, on the learned potential NEP89 (in LAMMPS) and the learned potential PET-MAD, 2 runs: 274 to 276 s each on 16 vCPUs (AMD EPYC).", "r²SCAN relaxation of the bulk, in our DFT code (2 atoms): 24 s on 16 vCPUs (AMD EPYC).", "r²SCAN relaxation of one form of the boundary, with single points of it and of the perfect crystal, in our DFT code, 4 runs (52 to 106 atoms): 521 to 1,801 s each on 16 vCPUs (AMD EPYC, AMD EPYC 9755, Intel Xeon, Intel Xeon 6975P-C).", "r²SCAN single points of the bicrystal and the perfect crystal, in our DFT code (52 atoms): 1,104 s on 16 vCPUs (Intel Xeon).", "search for the weakest cut, on the learned potential PET-MAD (52 atoms): 47 s on 16 vCPUs (AMD EPYC).", "r²SCAN relaxation and single point of the cleaved cell, in our DFT code, 2 runs (52 atoms): 5,602 to 11,698 s each on 16 vCPUs (AMD EPYC, Intel Xeon).", "PBEsol relaxation of the bulk, in our DFT code (2 atoms): 19 s on 16 vCPUs (AMD EPYC).", "PBEsol single points of the bicrystal and the perfect crystal, in our DFT code (52 atoms): 22 s on one H100.", "PBEsol single point of the cleaved cell, in our DFT code (52 atoms): 26 s on one H100.", "RPBE relaxation of the bulk, in our DFT code (2 atoms): 31 s on 16 vCPUs (Intel Xeon).", "RPBE single points of the bicrystal and the perfect crystal, in our DFT code (52 atoms): 30 s on one H100.", "RPBE single point of the cleaved cell, in our DFT code (52 atoms): 51 s on one H100.", "r²SCAN single points of the bicrystal and the perfect crystal, in our DFT code, 2 runs (56 to 106 atoms): 52 to 63 s each on one H100.", "search for the perfect crystal's weakest flat cut, on the learned potential PET-MAD (30 atoms): 24 s on 8 vCPUs (AMD EPYC).", "r²SCAN relaxation and single point of the cleaved cell, in our DFT code (30 atoms): 58 s on one H100."]}